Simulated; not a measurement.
{"formula": "TaAg2Au8", "space_group": "Immm", "property": "Mössbauer parameters", "of": {"nucleus": "197Au"}, "method": {"name": "r²SCAN", "program": "dft", "known_error": "Those of linear gold(I) were 11 to 38% too small, and those of square-planar gold(III) up to 1.9 mm/s off, most of all where the measured one is near zero."}, "notes": ["Spin–orbit coupling is left out, which can move the gradients at and beside Ta and Au. In our tests it moved some heavy elements' by next to nothing, and Bi's in Bi₂Se₃ by over half."], "values": {"sites": {"Au1": {"isomer_shift_mm_per_s": null, "quadrupole_splitting_mm_per_s": 0.62, "Vzz_1e21_V_per_m2": 5.43, "asymmetry": 0.66, "Vzz_axis": "along b"}, "Au2": {"isomer_shift_mm_per_s": null, "quadrupole_splitting_mm_per_s": 1.07, "Vzz_1e21_V_per_m2": 9.38, "asymmetry": 0.67, "Vzz_axis": "along a"}, "Au3": {"isomer_shift_mm_per_s": null, "quadrupole_splitting_mm_per_s": 0.69, "Vzz_1e21_V_per_m2": 6.54, "asymmetry": 0.06, "Vzz_axis": "at 74° to its shortest bond (to Au)"}}}, "structure": {"cell": {"a": 4.039, "b": 8.654, "c": 11.559}, "sites": [["Ta", "2a", 0, 0, 0], ["Ag", "4i", 0, 0, 0.36], ["Au", "4h", 0, 0.267, 0.5], ["Au", "4j", 0.5, 0, 0.1755], ["Au", "8l", 0, 0.2465, 0.1642]], "relaxed_in": "r²SCAN", "starting_structure": "a calculated one from the Alexandria database"}, "ground_state": {"method": "r²SCAN", "program": "dft", "energy_above_hull_meV_per_atom": 98, "magnetic_order": "none"}, "notes_on_the_results": {"notes": ["The parameters are for atoms at rest. Velocities are for the γ ray of 77.3 keV. The splitting has the sign of eQVzz, for the ground level's tabulated quadrupole moment Q of +547 mb (Stone, IAEA, INDC(NDS)-0833, 2021). A site's number counts its element's sites in the structure's order.", "At Au1 the isomer shift comes out as +1.91 mm/s.", "At Au2 the isomer shift comes out as +1.69 mm/s.", "At Au3 the isomer shift comes out as +1.14 mm/s.", "By Löwdin's projections in the DFT code, Au1's d orbitals hold 9.65 electrons, and dxy + dx²−y² − (dxz + dyz)/2 − dz² is −0.01, with z along the axis of Vzz; Au2's d orbitals hold 9.67 electrons, and dxy + dx²−y² − (dxz + dyz)/2 − dz² is +0.02, with z along the axis of Vzz; Au3's d orbitals hold 9.71 electrons, and dxy + dx²−y² − (dxz + dyz)/2 − dz² is −0.05, with z along the axis of Vzz. These counts move charge from anions to cations, so they compare only between sites with like neighbours, and to about 0.03 electron. A positive imbalance makes Vzz more positive, but uneven p orbitals, which aren't counted, often outweigh it.", "The isomer shift is against a source in Pt, from the density at the nucleus by a straight line that is fitted to the measured shifts of 12 sites. It misses those by nearly a fifth of their range, so the shift isn't given as a value."]}, "run_times": {"this_property": ["r²SCAN single point with electric field gradients (11 atoms, 1,080 k-points): 2.9 min on 4 vCPUs (Intel Xeon).", "r²SCAN single point with electric field gradients on a coarser k-mesh as a check (11 atoms, 432 k-points): 46 s on 4 vCPUs (Intel Xeon).", "r²SCAN single point (11 atoms, 432 k-points): 66 s on 4 vCPUs (Intel Xeon).", "Together these used 19 vCPU-minutes."]}}